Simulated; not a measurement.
{"material": "amorphous Al₀.₇Tm₀.₃O₁.₅ on monolayer WSe₂", "family": "amorphous insulators on monolayer channels", "design": {"channel": "WSe2", "host": "Al", "guest": "Tm", "share": 0.3, "nitrogen": 0}, "what": "one periodic stack of amorphous Al₀.₇Tm₀.₃O₁.₅ and monolayer WSe₂, with two interfaces", "formula": "Al38Tm16W12H8O85Se24", "method": "A stack is periodic, with one perfect trigonal prismatic sheet of 12 formula units between the two faces of a film of the insulator. The film was melted and quenched alone by the learned potential PET-MAD, with every mass set to 25 u, and four hydrogens on each face, which extra anions balance (two H₂O in an oxide). Restraints kept it within 21 Å, the anions apart, and each hydrogen on an anion near its face. That potential, with D3's dispersion, laid the sheet on the film and set the stack's height. Then r²SCAN+rVV10 relaxed its atoms for up to about eight steps at Γ, and r²SCAN at one other k-point lined up the sheet and the film's middle by the potentials at their atoms. The insulator's edges are medians over 6 cells of the glass alone, which PET-MAD quenched and r²SCAN relaxed. They are from PBE0 with 1/ε∞ of exact exchange, in one snapshot of PET-MAD's zero-point and 300 K vibrations. The sheet is cut from the 2H crystal, as r²SCAN+rVV10 relaxes that. Its edges are the free sheet's in HSE06, each moved as spin–orbit coupling moves r²SCAN's. The code is our DFT code, but for the crystal, the spin–orbit shifts and the glass's ε∞, which are VASP's.", "check_against_measurements": {"summary": "This method failed its check, against 20 barriers for holes by photoemission on MoS₂ and WS₂ of one or more layers. A change of insulator was 1.31 eV off (root mean square), where 0.5 was allowed and predicting no change gives 1.28. The values were 1.0 eV off, and the worst, one each of TiO₂ and ZnO, 2.5 eV. Three changes of channel on silica were 0.95 eV off, against 0.57. Six conduction edges by internal photoemission were from 0.4 eV too low to 1.4 eV too high. These figures are from before hydrogen was tethered to the anions in the melt. The channel's gap, which the barrier for electrons subtracts, is unchecked, as are the density, the permittivity and the bonds.", "properties": {}}, "known_limit": "Where our DFT code holds a lanthanide's 4f shell in the core, it uses pslibrary's PAW files with an added f projector. That projector was set by agreement with VASP, so a repeat in VASP isn't wholly independent.", "caveats": ["The barriers rest on the dipoles of the film's faces, which the potential and the assumed amount of hydrogen set, and the standard errors leave that out. The potential feels no long-range field, and nothing keeps a film unpolarised. So a stack's barriers are for the film's middle, between faces whose own can differ by 2 eV. An insulator that is grown on a sheet may meet it quite differently, and its screening of the sheet's gap isn't included.", "A stack has a gap if r²SCAN gives it over 0.3 eV at its one k-point. The others are averaged in, and the mean is unsound if they are the majority.", "The learned potential treated Tm as Lu. DFT has Tm with its 4f shell in the core, so the edges leave out any 4f levels.", "By our own rule, a cell is partly crystallised if its cations' strongest Bragg peak is over half a perfect crystal's. Glassy ones have 0.15 to 0.4 of it, and some lie between.", "The hybrid's gaps of these glasses can miss those of real films by about 2 eV either way. Silica's is 9.9 eV against a measured 8.9 (Afanas'ev and Stesmans, 2000).", "The quick quench leaves defects in some films, such as molecules of water, or silicon with under four anions."], "this_stack": {"electron_barrier_ev": 1.506, "hole_barrier_ev": 3.284, "r2scan_gap_at_one_k_point_ev": 2.264}, "mean_of_all_stacks": {"electron_barrier_ev": 1.728, "hole_barrier_ev": 3.062, "percent_with_a_gap": 100.0}, "partly_crystallised": false, "strongest_bragg_peak_of_the_cations": 0.167, "closest_pair_across_without_hydrogen": {"atoms": "Se–O", "angstrom": 3.01}, "hydrogens_on_no_anion": 0, "oxygens_with_two_or_more_hydrogens": 0, "quench_ps": 14.7, "structure_from_learned_potential": {"lattice_angstrom": [[11.424, 0.0, 0.0], [-5.712, 9.894, 0.0], [0.0, 0.0, 24.883]], "sites_fractional": [["W", 0.1868, 0.6822, 0.0644], ["Se", 0.8548, 0.3489, 0.9993], ["Se", 0.8523, 0.349, 0.1324], ["W", 0.3516, 0.0153, 0.0648], ["Se", 0.0187, 0.6821, 0.9982], ["Se", 0.018, 0.6822, 0.13], ["W", 0.1852, 0.1815, 0.0659], ["Se", 0.8516, 0.8488, 0.9984], ["Se", 0.8518, 0.8487, 0.1324], ["W", 0.352, 0.5153, 0.0656], ["Se", 0.0196, 0.1822, 0.9989], ["Se", 0.0187, 0.1815, 0.1332], ["W", 0.5205, 0.8489, 0.0642], ["Se", 0.1855, 0.5142, 0.9983], ["Se", 0.186, 0.5171, 0.1325], ["W", 0.5187, 0.3496, 0.0656], ["Se", 0.185, 0.0156, 0.9984], ["Se", 0.1858, 0.0144, 0.1323], ["W", 0.685, 0.6824, 0.0654], ["Se", 0.3516, 0.3479, 0.9988], ["Se", 0.3522, 0.349, 0.1326], ["W", 0.8523, 0.0155, 0.0657], ["Se", 0.5184, 0.6805, 0.998], ["Se", 0.5188, 0.683, 0.1322], ["W", 0.6868, 0.1822, 0.0655], ["Se", 0.3527, 0.8491, 0.9974], ["Se", 0.3552, 0.8501, 0.13], ["W", 0.8511, 0.5144, 0.0651], ["Se", 0.5187, 0.1821, 0.9991], ["Se", 0.519, 0.182, 0.1316], ["W", 0.0183, 0.8501, 0.065], ["Se", 0.6852, 0.5156, 0.9986], ["Se", 0.6856, 0.5157, 0.1323], ["W", 0.02, 0.3486, 0.0662], ["Se", 0.6872, 0.0166, 0.998], ["Se", 0.6849, 0.0149, 0.1321], ["Al", 0.5263, 0.585, 0.6844], ["O", 0.1457, 0.3128, 0.731], ["O", 0.2809, 0.2204, 0.2775], ["O", 0.7053, 0.4799, 0.5305], ["O", 0.1825, 0.7394, 0.6244], ["O", 0.2674, 0.4246, 0.3632], ["Tm", 0.9213, 0.136, 0.4178], ["O", 0.1606, 0.63, 0.3621], ["O", 0.7486, 0.9463, 0.379], ["Al", 0.757, 0.2813, 0.3871], ["O", 0.4843, 0.8736, 0.4157], ["O", 0.4255, 0.7313, 0.6011], ["O", 0.6295, 0.5268, 0.7057], ["O", 0.7218, 0.3928, 0.7826], ["Al", 0.1307, 0.0543, 0.447], ["O", 0.3821, 0.5012, 0.7252], ["O", 0.9604, 0.9369, 0.5534], ["Al", 0.9929, 0.7805, 0.3183], ["O", 0.0696, 0.0273, 0.7228], ["Tm", 0.2942, 0.8732, 0.3875], ["Al", 0.9242, 0.787, 0.4343], ["O", 0.9521, 0.9547, 0.4393], ["Al", 0.8705, 0.3161, 0.6345], ["Al", 0.8413, 0.9682, 0.3179], ["Al", 0.2716, 0.5908, 0.4948], ["O", 0.2035, 0.7403, 0.2297], ["Al", 0.2609, 0.911, 0.616], ["Al", 0.3506, 0.3031, 0.6195], ["O", 0.2156, 0.5283, 0.5602], ["O", 0.5589, 0.1843, 0.4996], ["O", 0.1722, 0.8702, 0.3149], ["O", 0.5208, 0.1445, 0.8226], ["Al", 0.636, 0.4815, 0.7706], ["Tm", 0.4562, 0.1984, 0.303], ["O", 0.4464, 0.0721, 0.3639], ["Al", 0.2201, 0.4902, 0.7331], ["Tm", 0.8184, 0.7055, 0.5428], ["O", 0.7455, 0.6981, 0.4533], ["Tm", 0.6022, 0.5135, 0.4022], ["O", 0.7138, 0.3938, 0.4184], ["O", 0.0428, 0.8917, 0.8151], ["O", 0.7101, 0.3532, 0.8975], ["O", 0.5463, 0.6896, 0.8109], ["O", 0.3522, 0.0023, 0.6742], ["O", 0.7192, 0.222, 0.3196], ["Al", 0.8498, 0.1976, 0.2894], ["O", 0.6526, 0.9887, 0.6251], ["O", 0.8887, 0.3748, 0.6998], ["Al", 0.267, 0.3614, 0.4271], ["Al", 0.1325, 0.0453, 0.5667], ["O", 0.0615, 0.669, 0.7628], ["O", 0.538, 0.6558, 0.3772], ["Tm", 0.0054, 0.6082, 0.6729], ["O", 0.6667, 0.7575, 0.5655], ["Al", 0.974, 0.8889, 0.672], ["O", 0.8628, 0.9389, 0.6485], ["Al", 0.9537, 0.7334, 0.7771], ["Al", 0.7887, 0.0779, 0.7855], ["O", 0.403, 0.0494, 0.2467], ["Al", 0.5144, 0.7899, 0.7672], ["Al", 0.7179, 0.9336, 0.6775], ["O", 0.979, 0.4664, 0.6012], ["O", 0.1481, 0.9111, 0.431], ["O", 0.445, 0.6466, 0.4988], ["Tm", 0.817, 0.0033, 0.5605], ["O", 0.4134, 0.207, 0.5874], ["Al", 0.8337, 0.472, 0.5713], ["O", 0.9834, 0.7203, 0.4887], ["O", 0.2554, 0.5264, 0.2723], ["O", 0.6177, 0.9619, 0.7861], ["O", 0.9226, 0.2077, 0.6095], ["O", 0.9312, 0.3521, 0.3951], ["Al", 0.3825, 0.1001, 0.5236], ["O", 0.5893, 0.7701, 0.703], ["Al", 0.7559, 0.2873, 0.7425], ["O", 0.9182, 0.1538, 0.5021], ["O", 0.8726, 0.4055, 0.5059], ["O", 0.2867, 0.0829, 0.8761], ["Al", 0.2461, 0.6295, 0.6164], ["O", 0.8292, 0.0768, 0.7186], ["Al", 0.3167, 0.3288, 0.7496], ["Al", 0.3033, 0.8874, 0.27], ["Tm", 0.6155, 0.7926, 0.4412], ["O", 0.9839, 0.3445, 0.2639], ["O", 0.5774, 0.4215, 0.3193], ["Tm", 0.0011, 0.5549, 0.4245], ["O", 0.9082, 0.867, 0.3059], ["Al", 0.5232, 0.8993, 0.577], ["O", 0.7262, 0.3083, 0.6071], ["O", 0.1411, 0.1933, 0.4151], ["O", 0.1347, 0.9668, 0.64], ["O", 0.2341, 0.1242, 0.5052], ["Al", 0.4784, 0.0205, 0.7671], ["Tm", 0.1625, 0.3182, 0.2972], ["O", 0.1783, 0.4287, 0.4661], ["Tm", 0.3554, 0.6317, 0.3421], ["O", 0.428, 0.391, 0.4411], ["Al", 0.219, 0.7096, 0.7941], ["O", 0.3968, 0.835, 0.3114], ["O", 0.7436, 0.0193, 0.2772], ["O", 0.6894, 0.1269, 0.422], ["O", 0.9617, 0.1501, 0.3268], ["O", 0.9217, 0.06, 0.8199], ["O", 0.3304, 0.2399, 0.6901], ["Al", 0.0685, 0.0531, 0.7931], ["Al", 0.6938, 0.3509, 0.4882], ["O", 0.3814, 0.8316, 0.7605], ["O", 0.308, 0.0313, 0.7718], ["O", 0.9409, 0.6351, 0.2741], ["O", 0.3626, 0.9627, 0.4773], ["Tm", 0.54, 0.1491, 0.6353], ["O", 0.467, 0.3566, 0.7918], ["O", 0.2366, 0.5692, 0.793], ["O", 0.8811, 0.6257, 0.6074], ["Tm", 0.0873, 0.5557, 0.2794], ["Al", 0.6838, 0.275, 0.8376], ["Al", 0.378, 0.1831, 0.8211], ["O", 0.2258, 0.198, 0.7995], ["Al", 0.1715, 0.8306, 0.492], ["O", 0.7771, 0.6411, 0.8028], ["Al", 0.2502, 0.0582, 0.7044], ["Al", 0.5443, 0.025, 0.465], ["O", 0.199, 0.9273, 0.5521], ["O", 0.1804, 0.5504, 0.6773], ["O", 0.611, 0.9493, 0.5145], ["O", 0.4502, 0.4978, 0.6166], ["O", 0.9362, 0.6904, 0.3809], ["Al", 0.2088, 0.9331, 0.8424], ["O", 0.2209, 0.7944, 0.8516], ["O", 0.7952, 0.2278, 0.8042], ["O", 0.9301, 0.7475, 0.7082], ["O", 0.6014, 0.1502, 0.7188], ["Tm", 0.0216, 0.3507, 0.5342], ["O", 0.4288, 0.9808, 0.5813], ["Tm", 0.5913, 0.9958, 0.3433], ["O", 0.1734, 0.207, 0.6026], ["O", 0.1963, 0.6889, 0.4736], ["Tm", 0.0319, 0.1734, 0.672], ["Al", 0.4932, 0.6367, 0.5663], ["H", 0.1414, 0.7479, 0.2054], ["H", 0.5528, 0.4729, 0.2959], ["H", 0.8442, 0.5786, 0.2728], ["H", 0.2449, 0.1515, 0.25], ["H", 0.7384, 0.6959, 0.8144], ["H", 0.6461, 0.3028, 0.9254], ["H", 0.4674, 0.6202, 0.8288], ["H", 0.9315, 0.0803, 0.8579]]}, "structure_after_r2scan": {"lattice_angstrom": [[11.424, 0.0, 0.0], [-5.712, 9.894, 0.0], [0.0, 0.0, 24.883]], "sites_fractional": [["W", 0.1917, 0.7361, 0.0627], ["Se", 0.8595, 0.4034, 0.9974], ["Se", 0.8581, 0.4036, 0.1315], ["W", 0.3556, 0.0682, 0.0637], ["Se", 0.0234, 0.7366, 0.9963], ["Se", 0.0237, 0.7371, 0.1291], ["W", 0.1909, 0.2357, 0.0642], ["Se", 0.8568, 0.9035, 0.9964], ["Se", 0.8567, 0.9031, 0.131], ["W", 0.357, 0.5692, 0.0635], ["Se", 0.0244, 0.236, 0.997], ["Se", 0.024, 0.2355, 0.1313], ["W", 0.5242, 0.9036, 0.063], ["Se", 0.1904, 0.5685, 0.996], ["Se", 0.1911, 0.5695, 0.1303], ["W", 0.5239, 0.4039, 0.0642], ["Se", 0.1902, 0.07, 0.9965], ["Se", 0.1904, 0.0688, 0.1315], ["W", 0.6905, 0.7362, 0.0637], ["Se", 0.3571, 0.4023, 0.9967], ["Se", 0.3572, 0.4035, 0.1313], ["W", 0.8567, 0.0696, 0.0639], ["Se", 0.5238, 0.736, 0.9963], ["Se", 0.5236, 0.7368, 0.1306], ["W", 0.6916, 0.237, 0.0643], ["Se", 0.3574, 0.9035, 0.9955], ["Se", 0.3582, 0.9028, 0.1296], ["W", 0.8563, 0.5687, 0.0636], ["Se", 0.5223, 0.2355, 0.9982], ["Se", 0.5231, 0.2358, 0.1311], ["W", 0.0239, 0.9047, 0.0635], ["Se", 0.6903, 0.5692, 0.9965], ["Se", 0.6908, 0.5701, 0.1312], ["W", 0.0247, 0.4028, 0.0641], ["Se", 0.6913, 0.0713, 0.9964], ["Se", 0.6899, 0.0693, 0.1311], ["Al", 0.525, 0.5711, 0.6848], ["O", 0.1451, 0.2968, 0.7335], ["O", 0.2789, 0.2083, 0.2793], ["O", 0.703, 0.4664, 0.5318], ["O", 0.1821, 0.7229, 0.626], ["O", 0.2645, 0.4142, 0.3636], ["Tm", 0.9156, 0.1253, 0.4176], ["O", 0.1588, 0.6196, 0.3613], ["O", 0.7463, 0.9371, 0.3774], ["Al", 0.7526, 0.2697, 0.3878], ["O", 0.4819, 0.862, 0.4151], ["O", 0.4272, 0.7127, 0.6037], ["O", 0.6305, 0.5164, 0.7063], ["O", 0.7206, 0.3758, 0.7798], ["Al", 0.1229, 0.0418, 0.4484], ["O", 0.3808, 0.4848, 0.7251], ["O", 0.9595, 0.9227, 0.5541], ["Al", 0.9913, 0.7719, 0.3176], ["O", 0.0688, 0.0128, 0.7236], ["Tm", 0.292, 0.8651, 0.3875], ["Al", 0.9237, 0.7757, 0.4341], ["O", 0.9444, 0.9412, 0.4399], ["Al", 0.8689, 0.3008, 0.6347], ["Al", 0.8399, 0.9605, 0.3165], ["Al", 0.2712, 0.5805, 0.4957], ["O", 0.205, 0.7365, 0.2275], ["Al", 0.2599, 0.8943, 0.6163], ["Al", 0.3497, 0.2856, 0.6201], ["O", 0.2151, 0.5164, 0.5609], ["O", 0.5568, 0.1702, 0.5014], ["O", 0.1707, 0.8609, 0.3142], ["O", 0.5218, 0.1304, 0.8225], ["Al", 0.6364, 0.467, 0.7705], ["Tm", 0.4603, 0.1925, 0.3027], ["O", 0.4446, 0.0625, 0.3633], ["Al", 0.2193, 0.474, 0.7344], ["Tm", 0.8176, 0.6924, 0.543], ["O", 0.7441, 0.6847, 0.4538], ["Tm", 0.5987, 0.5013, 0.4036], ["O", 0.7082, 0.38, 0.4198], ["O", 0.0442, 0.8764, 0.816], ["O", 0.7077, 0.3546, 0.8932], ["O", 0.5481, 0.6734, 0.8115], ["O", 0.3517, 0.9871, 0.6744], ["O", 0.7159, 0.2124, 0.3201], ["Al", 0.8477, 0.1906, 0.2891], ["O", 0.6526, 0.9745, 0.6252], ["O", 0.8909, 0.3566, 0.7003], ["Al", 0.2624, 0.3499, 0.4273], ["Al", 0.1316, 0.0303, 0.5681], ["O", 0.0611, 0.652, 0.7638], ["O", 0.5362, 0.6444, 0.379], ["Tm", 0.0047, 0.5917, 0.6736], ["O", 0.6647, 0.7443, 0.5661], ["Al", 0.9734, 0.8737, 0.673], ["O", 0.8623, 0.9244, 0.6496], ["Al", 0.9548, 0.7178, 0.7784], ["Al", 0.7871, 0.0608, 0.7874], ["O", 0.405, 0.0424, 0.2467], ["Al", 0.5137, 0.7739, 0.7688], ["Al", 0.7168, 0.9189, 0.6783], ["O", 0.977, 0.451, 0.6017], ["O", 0.1413, 0.8988, 0.4319], ["O", 0.4445, 0.6357, 0.4997], ["Tm", 0.818, 0.992, 0.5609], ["O", 0.408, 0.1849, 0.588], ["Al", 0.8318, 0.4581, 0.5723], ["O", 0.9811, 0.7062, 0.4885], ["O", 0.2545, 0.5182, 0.2723], ["O", 0.6164, 0.9451, 0.7888], ["O", 0.9217, 0.1928, 0.6099], ["O", 0.9268, 0.3397, 0.3956], ["Al", 0.3782, 0.0885, 0.5225], ["O", 0.5882, 0.7561, 0.7042], ["Al", 0.7556, 0.268, 0.7419], ["O", 0.917, 0.142, 0.5023], ["O", 0.8682, 0.3899, 0.507], ["O", 0.2886, 0.067, 0.8768], ["Al", 0.2478, 0.6149, 0.6181], ["O", 0.8273, 0.0612, 0.7201], ["Al", 0.3169, 0.3133, 0.7504], ["Al", 0.3031, 0.8802, 0.2694], ["Tm", 0.6183, 0.7849, 0.4412], ["O", 0.9814, 0.3373, 0.2636], ["O", 0.5797, 0.4163, 0.32], ["Tm", 0.0025, 0.5448, 0.4237], ["O", 0.9084, 0.8604, 0.3052], ["Al", 0.5233, 0.8787, 0.5771], ["O", 0.7244, 0.2955, 0.6091], ["O", 0.135, 0.1818, 0.4165], ["O", 0.1334, 0.9503, 0.6409], ["O", 0.2294, 0.1108, 0.5059], ["Al", 0.4783, 0.0045, 0.768], ["Tm", 0.1608, 0.309, 0.2966], ["O", 0.1758, 0.4196, 0.4661], ["Tm", 0.3553, 0.6227, 0.3425], ["O", 0.4224, 0.3778, 0.4424], ["Al", 0.2192, 0.6939, 0.7949], ["O", 0.3942, 0.8255, 0.311], ["O", 0.7424, 0.0125, 0.2761], ["O", 0.6854, 0.1143, 0.4221], ["O", 0.959, 0.1424, 0.3265], ["O", 0.9174, 0.0365, 0.8206], ["O", 0.3297, 0.2245, 0.6908], ["Al", 0.0689, 0.0375, 0.794], ["Al", 0.6912, 0.3372, 0.4895], ["O", 0.3814, 0.8162, 0.7613], ["O", 0.3079, 0.0148, 0.7722], ["O", 0.941, 0.6296, 0.272], ["O", 0.3598, 0.9526, 0.4761], ["Tm", 0.5401, 0.1243, 0.6341], ["O", 0.468, 0.3421, 0.7922], ["O", 0.2385, 0.555, 0.7938], ["O", 0.8826, 0.6129, 0.6078], ["Tm", 0.0879, 0.55, 0.2774], ["Al", 0.6844, 0.2635, 0.8367], ["Al", 0.379, 0.1684, 0.8218], ["O", 0.2267, 0.1817, 0.8001], ["Al", 0.1682, 0.8177, 0.4923], ["O", 0.7785, 0.6242, 0.8037], ["Al", 0.2502, 0.0429, 0.7047], ["Al", 0.5415, 0.0114, 0.4656], ["O", 0.1991, 0.9141, 0.5526], ["O", 0.1786, 0.5319, 0.678], ["O", 0.611, 0.9357, 0.5144], ["O", 0.4494, 0.4805, 0.6168], ["O", 0.9357, 0.6801, 0.38], ["Al", 0.211, 0.9182, 0.8427], ["O", 0.2222, 0.7791, 0.8523], ["O", 0.794, 0.2118, 0.805], ["O", 0.9315, 0.7333, 0.7096], ["O", 0.6015, 0.1294, 0.7187], ["Tm", 0.0202, 0.3386, 0.5345], ["O", 0.4247, 0.9546, 0.5818], ["Tm", 0.589, 0.9856, 0.3421], ["O", 0.1716, 0.1908, 0.6043], ["O", 0.1954, 0.6779, 0.4741], ["Tm", 0.0311, 0.1598, 0.6735], ["Al", 0.4919, 0.6188, 0.5666], ["H", 0.1419, 0.7474, 0.2049], ["H", 0.5687, 0.4738, 0.2946], ["H", 0.8444, 0.5733, 0.2685], ["H", 0.2363, 0.1305, 0.2557], ["H", 0.7402, 0.6767, 0.8182], ["H", 0.643, 0.3154, 0.9219], ["H", 0.4724, 0.6076, 0.8321], ["H", 0.9067, 0.0182, 0.8588]]}, "definitions": "The barrier for holes is the channel's valence edge less the insulator's, and that for electrons is the insulator's conduction edge less the channel's. By our own rule, the glass's valence edge passes over one filled level for every 20 anions, which in oxides usually puts it 0.2 to 0.7 eV under the highest, and with nitrogen can put it further. Its conduction edge passes over up to as many empty levels that are spread over fewer than ten atoms.", "run_times": ["r²SCAN and HSE06 on the channel in our DFT code, 2 runs (3 to 12 atoms): 24 to 45 s each on 16 vCPUs (AMD EPYC, Intel Xeon).", "melt, quench and vibrations of the glass with PET-MAD, 6 runs (115 atoms): 1,409 to 2,331 s each on 4 vCPUs (AMD EPYC, Intel Xeon).", "r²SCAN relaxation of the glass in our DFT code, 6 runs (115 atoms): 147 to 387 s each on 16 vCPUs (AMD EPYC).", "levels of the glass in our DFT code, once with HSE06 and twice with dielectric-dependent PBE0, 6 runs (115 atoms): 240 to 818 s each on 16 vCPUs (AMD EPYC, Intel Xeon).", "melt and quench of the film with PET-MAD, 16 runs (147 atoms): 2,008 to 3,224 s each on 4 vCPUs (AMD EPYC).", "relaxation of the sheet on the film with PET-MAD and D3, 16 runs (183 atoms): 405 to 736 s each on 4 vCPUs (AMD EPYC, Intel Xeon).", "r²SCAN+rVV10 relaxation of the stack in our DFT code, 16 runs (183 atoms): 72 to 157 s each on 16 vCPUs (AMD EPYC)."]}